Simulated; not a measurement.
{"what": "The passage of one H atom through monolayer 1H-MoS₂ with two S vacancies, one in each face and as close as they can be.", "series": ["Non-metal atoms through monolayer 1H-MoS₂ with two S vacancies, one in each face and as close as they can be (the atom changes)", "H atoms through openings in monolayer 1H-MoS₂ (the opening changes)", "H atoms through sheets with two chalcogen vacancies, one in each face and as close as they can be (the sheet changes)"], "method": "Plane-wave PAW DFT in VASP 6.6.1, with Gaussian smearing of 0.01 eV, and a correction of the energy for the cell's dipole. Structures, and every value that names no other method, are from r²SCAN+rVV10 on Γ alone, at its own lattice constant. Structures, paths and vibrations are on quicker settings (450 eV, coarser grids and softer datasets), and the values under energies are single points at 500 eV. At each minimum and top the next lower total moment was tried too. So was the next higher, if the free guest and the empty sheet have that much, if moments were opposed, or if the gap for turning a spin was under 1.2 eV. Where a low-lying state had two or more unpaired electrons on separate atoms, one start with those opposed was tried as well. The values of HSE06+D3(BJ), rev-vdW-DF2, RPBE+D3(0) are single points at those structures, from r²SCAN+rVV10's lowest spin state and any of another total within 0.4 eV, and not their own minima or saddles. D3 is added by the library dftd3, with no three-body term. Each value under energies includes the change that r²SCAN+rVV10 gave on a shifted 2×2 k-mesh. The periodic cell is neutral, with one guest, and the sheet free-standing, with no substrate or field. Spin is collinear, with no spin–orbit coupling. Energies are static, with no zero-point or thermal terms, except where they say so.", "search": "The learned potential PET-MAD-S 1.6 proposed the structures: it dropped the atom on up to ten spots of each face (or of one, where they're alike) and put it at 16 random places in the sheet, all within 2.4 Å of the defect's middle, and relaxed 1 way through, of which 1 had its minima relaxed in DFT. The minima and tops given here were then relaxed in r²SCAN+rVV10, with every atom free and the cell fixed, by our own optimiser. A hop's images were roughly relaxed across it, each with a spring to its proposed place, and its saddle was then converged with no spring. A saddle's order was tested only in the guest's own vibrations. The atom was also dropped into the widest channel in r²SCAN+rVV10 itself, and straight over the potential's best landing if that lay within the sheet and no other drop had reached it. The path is the lowest over all those hops, which may be joined through copies by symmetry. Hops that looked far lower than the highest weren't climbed. No path was tried on which the atom stays behind in place of one of the sheet's, or carries one away, so a lower route may exist.", "lab_check": "This kind missed its only measured barrier: r²SCAN+rVV10 gives 4.2 eV for H through flat graphene, four times the 1.0 eV that one lab infers for it (Sun et al., arXiv:1912.09220), perhaps of another process. H's binding to graphene is within 3% of a value inferred from its lifetime on graphite, and Si's bond in graphene's vacancy within 4% of its imaged length. Six of seven observed sites or moments are right. The exception is H on h-BN, which is seen on B in a thin film, and here rests unbonded. Nothing is checked for the chalcogenides, or for a barrier at a defect.", "known_errors": "The search can miss a lower path or minimum. Two random cases that were searched again, harder and from another seed, gave the same within 1 meV, which is too few to say how often. The cell's size is still untested for atoms. The other functionals are at the main one's lattice constant, so part of their spread is strain. In graphene and h-BN, RPBE gains about 0.8 eV for each Å by which the sheet's bonds lengthen in all, which can be most of a low barrier, and rev-vdW-DF2 a third of that. ", "definitions": "A minimum counts if the guest has pulled none of the sheet's atoms from its place and lies within 3.2 Å of the defect's axis, or else only where no other was found. A landing is the lowest such one that an atom dropped from that side relaxed into, which can lie within the sheet, or any lower one on the paths at over 2.1 Å from the middle on that side, if the way from there has the same top. A barrier is the path's top over that landing, so it leaves out the energy to get away again afterwards. The binding energy is the free atom's and the empty sheet's, less that of the deepest minimum that counts, which needn't lie on the path. A height is over the sheet's middle plane, as that lies about the atom.", "empty_sheet": {"cell": "Mo27S52", "lattice_constant_A": 3.176, "faces_are_alike": true, "widest_straight_channel_radius_to_the_nuclei_A": 1.73, "cell_moment_muB": 0, "gap_between_the_cells_levels_at_Γ_eV": {"r²SCAN+rVV10": 1.19, "HSE06+D3(BJ)": 1.69}, "about": "It was relaxed from the lowest form that an earlier search, in our DFT code, had found from starts near the plain cut. One whose atoms have hopped to other sites could be lower.", "largest_move_as_the_opening_relaxed_A": 0.19}, "free_atom_moment_muB": {"r²SCAN+rVV10": 1.0, "HSE06+D3(BJ)": 1.0, "rev-vdW-DF2": 1.0, "RPBE+D3(0)": 1.0}, "outcome": "In r²SCAN+rVV10 the top lies 2.4 eV under the free atom, so the barrier and any rate are only those of moving between two bound sites, and not of getting free. In r²SCAN+rVV10 the opening holds the atom 2.0 eV more tightly than the perfect sheet's face does, so getting away costs more than passing.", "energies": {"barrier_from_above_eV": {"r²SCAN+rVV10": 0.35, "HSE06+D3(BJ)": 0.35, "rev-vdW-DF2": 0.34, "RPBE+D3(0)": 0.37}, "binding_energy_eV": {"r²SCAN+rVV10": 2.79, "HSE06+D3(BJ)": 2.94, "rev-vdW-DF2": 2.75, "RPBE+D3(0)": 2.58}, "top_over_the_free_atom_eV": {"r²SCAN+rVV10": -2.44, "HSE06+D3(BJ)": -2.59, "rev-vdW-DF2": -2.41, "RPBE+D3(0)": -2.21}, "deepest_minimum_over_half_a_molecule_of_H₂_eV": {"r²SCAN+rVV10": -0.46, "HSE06+D3(BJ)": -0.68, "rev-vdW-DF2": -0.33, "RPBE+D3(0)": -0.3}, "top_over_half_a_molecule_of_H₂_eV": {"r²SCAN+rVV10": -0.11, "HSE06+D3(BJ)": -0.33, "rev-vdW-DF2": 0.01, "RPBE+D3(0)": 0.07}, "deepest_minimum_over_an_adatom_on_the_perfect_sheet_eV": {"r²SCAN+rVV10": -2.03, "HSE06+D3(BJ)": -2.17, "rev-vdW-DF2": -1.97, "RPBE+D3(0)": -1.89}, "top_over_an_adatom_on_the_perfect_sheet_eV": {"r²SCAN+rVV10": -1.68, "HSE06+D3(BJ)": -1.82, "rev-vdW-DF2": -1.63, "RPBE+D3(0)": -1.53}}, "agreement": {"barrier_from_above": "The 4 functionals span 0.030 eV (9% of r²SCAN+rVV10's value), and agree on the sign.", "binding_energy": "The 4 functionals span 0.36 eV (13% of r²SCAN+rVV10's value), and agree on the sign.", "top_over_the_free_atom": "The 4 functionals span 0.38 eV (16% of r²SCAN+rVV10's value), and agree on the sign."}, "the_guest's_vibrations_per_cm": {"about": "Harmonic, and negative where imaginary. The sheet is held still, so the top's lowest, which is taken as the one along the path, can be real. Those under about 100, or 200 for H, are within the noise.", "at_the_landing_from_above": [907, 1047, 1174], "at_the_top": [-697, 1746, 1826]}, "what_zero_point_energy_would_add_to_the_barrier_eV": 0.03, "rates": {"about": "Passages a second of an atom at the upper landing, by harmonic transition-state theory with no tunnelling: the prefactor times exp(−barrier/kT). The prefactor has only the guest's own vibrations and zero-point energy, with the sheet held still and soft or imaginary modes taken as at least 50 cm⁻¹, so it's rough, by a factor of ten or more. It leaves out getting away on the far side, and the atom's leaving, pairing or etching the sheet by easier ways.", "at_25_C": {"log10_of_the_prefactor_per_s": 12.3, "log10_of_the_rate_per_s": {"r²SCAN+rVV10": 6.4, "HSE06+D3(BJ)": 6.4, "rev-vdW-DF2": 6.6, "RPBE+D3(0)": 6.1}, "spread_in_decades": 0.5}, "at_400_C": {"log10_of_the_prefactor_per_s": 12.8, "log10_of_the_rate_per_s": {"r²SCAN+rVV10": 10.2, "HSE06+D3(BJ)": 10.2, "rev-vdW-DF2": 10.3, "RPBE+D3(0)": 10.0}, "spread_in_decades": 0.2}}, "landing_from_above": {"height_A": 0.94, "nearest_neighbours_A": {"Mo": [1.94, 1.94, 1.97]}, "moment_in_the_guest's_paw_sphere_muB": 0.0, "guest_bader_charge_e": -0.46, "largest_move_of_a_sheet_atom_A": 0.11, "cell_moment_muB": {"r²SCAN+rVV10": 1.0, "HSE06+D3(BJ)": 1.0, "rev-vdW-DF2": 1.0, "RPBE+D3(0)": 1.0}, "gap_between_the_cells_levels_at_Γ_eV": {"r²SCAN+rVV10": 0.57, "HSE06+D3(BJ)": 1.11}}, "top_of_the_path": {"height_A": -0.01, "nearest_neighbours_A": {"Mo": [1.79, 1.8, 1.8]}, "moment_in_the_guest's_paw_sphere_muB": 0.0, "guest_bader_charge_e": -0.64, "largest_move_of_a_sheet_atom_A": 0.2, "cell_moment_muB": {"r²SCAN+rVV10": 1.0, "HSE06+D3(BJ)": 1.0, "rev-vdW-DF2": 1.0, "RPBE+D3(0)": 1.0}, "largest_opposed_moments_in_the_atoms'_spheres_muB": {"HSE06+D3(BJ)": [0.67, -0.12]}, "gap_between_the_cells_levels_at_Γ_eV": {"r²SCAN+rVV10": 0.58, "HSE06+D3(BJ)": 1.15}, "energy_of_deforming_the_sheet_alone_eV": 0.47}, "path": {"about": "From above to below, in r²SCAN+rVV10 on the quicker settings and the coarser mesh. Energies count from the landing from above, and the images' include the smearing's entropy. Images are only roughly relaxed, on springs, and can lie a few per cent over a saddle. Of two humps in a hop that mirror each other only one was climbed.", "steps": [{"minimum_eV": 0.0, "height_A": 0.94, "nearest_neighbours_A": {"Mo": [1.94, 1.94, 1.97]}}, {"hop": "climbed", "top_eV": 0.35, "images_height_A": [0.94, 0.47, -0.01, -0.47, -0.94], "images_eV": [0.0, 0.19, 0.35, 0.18, 0.0], "images_cell_moment_muB": [1.0, 1.0, 1.0, 1.0, 1.0]}, {"minimum_eV": 0.0, "height_A": -0.94, "nearest_neighbours_A": {"Mo": [1.94, 1.94, 1.97]}}], "crosses_this_far_from_the_axis_A": 0.0}, "structures": {"about": "Cartesian positions in Å, from r²SCAN+rVV10, of the guest and then of 24 of the sheet's atoms about its way.", "cell": [[14.29, 8.25, 0.0], [-14.29, 8.25, 0.0], [0.0, 0.0, 17.0]], "empty": ["Mo 3.12 -1.80 0.00", "Mo 1.42 0.82 0.00", "S 3.05 0.02 1.56", "S 3.05 0.02 -1.56", "Mo 4.72 0.92 0.00", "Mo -1.42 0.82 0.00", "Mo -3.15 3.62 0.00", "S -1.54 2.63 1.56", "S -1.54 2.63 -1.56", "Mo 0.00 3.60 0.00", "S 1.54 2.63 1.56", "S 1.54 2.63 -1.56", "Mo 3.15 3.62 0.00", "Mo -1.56 -4.54 0.00", "Mo -3.12 -1.80 0.00", "S -1.51 -2.65 1.56", "S -1.51 -2.65 -1.56", "Mo 1.56 -4.54 0.00", "Mo 0.00 -1.64 0.00", "S 1.51 -2.65 1.56", "S 1.51 -2.65 -1.56", "Mo -4.72 0.92 0.00", "S -3.05 0.02 1.56", "S -3.05 0.02 -1.56"], "landing_from_above": ["H -0.02 0.01 0.94", "Mo 3.14 -1.82 0.01", "Mo 1.50 0.78 0.02", "S 3.11 0.00 1.58", "S 3.08 0.00 -1.56", "Mo 4.73 0.91 0.00", "Mo -1.52 0.88 0.00", "Mo -3.17 3.65 0.00", "S -1.58 2.68 1.56", "S -1.56 2.68 -1.55", "Mo -0.01 3.61 0.01", "S 1.55 2.64 1.55", "S 1.53 2.63 -1.53", "Mo 3.15 3.62 0.00", "Mo -1.56 -4.54 0.01", "Mo -3.13 -1.80 0.01", "S -1.51 -2.66 1.55", "S -1.51 -2.64 -1.53", "Mo 1.57 -4.55 0.01", "Mo 0.08 -1.69 0.02", "S 1.56 -2.69 1.58", "S 1.54 -2.67 -1.56", "Mo -4.74 0.92 0.00", "S -3.11 0.03 1.56", "S -3.10 0.02 -1.56"], "top_of_the_path": ["H -0.04 0.01 -0.01", "Mo 3.15 -1.82 0.00", "Mo 1.55 0.82 0.00", "S 3.11 -0.01 1.58", "S 3.11 -0.01 -1.58", "Mo 4.73 0.91 0.00", "Mo -1.58 0.95 0.00", "Mo -3.17 3.67 0.00", "S -1.59 2.72 1.57", "S -1.59 2.71 -1.57", "Mo -0.01 3.62 0.00", "S 1.55 2.65 1.55", "S 1.55 2.65 -1.55", "Mo 3.15 3.63 0.00", "Mo -1.57 -4.55 0.00", "Mo -3.13 -1.80 0.00", "S -1.52 -2.67 1.55", "S -1.52 -2.67 -1.55", "Mo 1.59 -4.57 0.00", "Mo 0.10 -1.78 0.00", "S 1.57 -2.71 1.58", "S 1.57 -2.71 -1.58", "Mo -4.75 0.92 0.00", "S -3.13 0.02 1.56", "S -3.12 0.03 -1.56"]}, "run_times": ["r²SCAN+rVV10 relaxations of the perfect sheet's unit in VASP, at eight lattice constants (3 atoms): 1,317 s on 8 vCPUs (AMD EPYC).", "r²SCAN+rVV10 relaxation in VASP, with any trials of other spin states, 6 runs (79 to 80 atoms): 935 to 10,781 s each on 32 vCPUs (AMD EPYC, Intel Xeon).", "a search for resting places and paths, by the learned potential PET-MAD-S 1.6 (80 atoms): 104 s on 8 vCPUs (Intel Xeon).", "r²SCAN+rVV10 relaxation of one image across its path, in VASP, 3 runs (80 atoms): 2,662 to 3,458 s each on 16 vCPUs (AMD EPYC, Intel Xeon).", "r²SCAN+rVV10 search for a saddle in VASP, with the guest's vibrations and any trials of other spin states there (80 atoms): 2,032 s on 32 vCPUs (AMD EPYC).", "single points in VASP, with any trials of other spin states, by r²SCAN+rVV10, rev-vdW-DF2, RPBE+D3(0), 3 runs (79 to 80 atoms): 5,588 to 10,249 s each on 16 vCPUs (AMD EPYC, Intel Xeon).", "single points in VASP, with any trials of other spin states, by r²SCAN+rVV10, HSE06+D3(BJ), 3 runs (79 to 80 atoms): 3,960 to 6,618 s each on 32 vCPUs (AMD EPYC, Intel Xeon).", "single points in VASP, with any trials of other spin states, by r²SCAN+rVV10 (79 atoms): 3,819 s on 16 vCPUs (Intel Xeon).", "the guest's vibrations by finite differences, in r²SCAN+rVV10, in VASP (80 atoms): 3,569 s on 16 vCPUs (AMD EPYC).", "single points in VASP, with any trials of other spin states, by r²SCAN+rVV10, rev-vdW-DF2, RPBE+D3(0), 2 runs (1 to 2 atoms): 222 to 510 s each on 8 vCPUs (AMD EPYC).", "single points in VASP, with any trials of other spin states, by r²SCAN+rVV10, HSE06+D3(BJ), 2 runs (1 to 2 atoms): 171 to 314 s each on 8 vCPUs (AMD EPYC).", "single points in VASP, with any trials of other spin states, by r²SCAN+rVV10 (1 atoms): 94 s on 8 vCPUs (AMD EPYC).", "r²SCAN+rVV10 relaxation in VASP, with any trials of other spin states (2 atoms): 126 s on 8 vCPUs (AMD EPYC)."]}